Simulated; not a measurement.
{"formula": "SmPt2Si2", "space_group": "P4/nmm", "property": "optical response and colour of a metal", "method": {"name": "r²SCAN", "program": "our DFT code", "known_error": "In our tests on 21 metals, its reflectance near 633 nm missed the measured one by 4 percentage points in the median, but by 19 to 28 in copper, TiN and AuAl₂, and in an earlier test by 38 in VN."}, "notes": ["The spectrum is that of independent particles, without local fields or spin–orbit coupling. The free electrons' damping isn't calculated, but taken as 0.1 eV. The transitions between bands are smeared by 0.1 eV, and their lifetimes, which would smooth peaks and dips, are left out.", "A reflectance is a flat surface's at normal incidence, and the colour is that of its mirror reflection in daylight. They and ε are means over polarisations. The film is free-standing and has that mean ε, and the sunlight is AM1.5G. The sphere is far smaller than the wavelength, and a value for a range is a mean over photon energy.", "The 4f electrons of Sm are held in the core, so every transition from or to them is missing.", "The lowest plasmon is taken as the first energy at which ε₁ rises through zero with an ε₂ under 2, or under 5 if that zero is sharp. The strongest peak of energy loss can lie far higher. Over 8 eV ε₁ often grazes zero, so the plasmon can be many eV wide, and another zero could have counted. Its energy hasn't been tested against measurement.", "The remaining notes are on the crystal's structure and ground state.", "Sm is calculated as trivalent, with its 4f electrons held in the core, so their moment and levels are left out. Its PAW file is pslibrary's, regenerated with an added f projector that was set by agreement with VASP.", "The ground state's values with spin–orbit coupling are our DFT code's without it, plus the changes that VASP finds in r²SCAN, since our DFT code can't add it with our PAW files that hold 4f electrons in the core."], "structure": {"origin_choice": 2, "cell": {"a": 4.224, "c": 9.8}, "sites": [["Sm", "2c", 0.25, 0.25, 0.255], ["Pt", "2a", 0.75, 0.25, 0], ["Pt", "2c", 0.25, 0.25, 0.6219], ["Si", "2b", 0.75, 0.25, 0.5], ["Si", "2c", 0.25, 0.25, 0.868]], "relaxed_in": "r²SCAN", "starting_structure": "a calculated one from the Materials Project"}, "values": {"unscreened_plasma_energy_of_free_electrons_eV": 4.98, "least_unscreened_plasma_energy_over_polarisations_eV": 3.58, "polarisation_of_plasmon_and_onset": "across c", "lowest_plasmon_eV": 18.36, "interband_onset_eV": null, "reflectance_percent": {"450 nm": 36, "550 nm": 43, "633 nm": 46, "650 nm": 48}, "permittivity_at_633_nm": {"ε1": -2.0, "ε2": 10}, "interband_ε2": {"0.5 eV": 44, "0.75 eV": 27, "1 eV": 23, "1.25 eV": 22, "1.5 eV": 16, "2 eV": 9.8, "3 eV": 9.9, "5 eV": 9.0}, "plasmonic_quality_−ε1/ε2_at_633_nm": 0.2, "colour_CIELAB": {"L*": 71, "a*": 0, "b*": 7, "C*": 7}, "sunlight_absorbed_by_an_opaque_piece_percent": 44, "daylight_through_a_10_nm_film_percent": 40, "width_of_hyperbolic_range_eV": 0.0, "absorption_of_a_small_sphere_in_water_um2_per_um3": {"400 to 700 nm": 20, "700 to 1350 nm": 7.5}, "mean_interband_ε2_from_800_to_2500_nm": 25}, "ground_state": {"method": "r²SCAN", "program": "our DFT code", "energy_above_hull_meV_per_atom": 0, "magnetic_order_without_4f_moments": "none"}, "notes_on_the_results": {"notes": ["The free electrons' plasma energy is 4.98 eV (5.5 across c and 3.6 along c). The plasmon is given for light polarised across c, where the crystal conducts best. That polarisation's ε₁ first rises through zero at 1.96 eV, but with an ε₂ of 8.8 that is too damped to count as a plasmon. The lowest zero that is sharp, or has little loss, is the plasmon at 18.36 eV.", "For light polarised across c, the ε₂ of the transitions between bands is already over 1 at 0.3 eV, the lowest energy that is looked at, so no onset is given. A clear window, in which it stays under 1 just above the plasmon, is looked for only where the plasmon lies under 5 eV.", "At 633 nm, by axis, ε is −0.08 + 8.8i across c and −5.9 + 13i along c. Depending on the polarisation, it reflects 40% across c and 58% along c, a contrast of 18 points.", "The absorption of a small sphere of it in water has no strong, clear peak between 0.5 and 5 eV, but rises to 49 μm² per μm³ by 5 eV. The sphere's plasmon needs ε₁ near −3.5 and a small ε₂.", "From 5.41 eV to 6.84 eV, ε₁ is negative for one polarisation and positive for another, and that is the widest of several such stretches. But to count as hyperbolic it has to be larger in size than ε₂ in both, and no such range is 0.05 eV wide. Within that stretch it comes nearest at 5.56 eV, where ε is 0.85 + 6.9i across c and −1.1 + 9.0i along c."]}, "run_times": {"this_property": ["Our DFT code, r²SCAN single point with independent-particle optics (10 atoms, 384 k-points, 82 empty bands): 36 min on 4 vCPUs (Intel Xeon)."]}}